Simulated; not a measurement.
{"formula": "Fe7Co", "space_group": "Im-3m", "property": "orbital make-up of the electronic states", "method": {"name": "r²SCAN, with Löwdin's projections of the states", "program": "our DFT code", "known_error": "In our tests on 61 crystals, our DFT code and VASP agreed within 0.05 eV on a centre and 1 point on a share nine times in ten, but another choice of orbitals often changes a share by 10 to 60% of itself, and typically moves a centre by 0.1 eV, or by 0.3 for an early metal's d and 0.7 for a metal's p."}, "notes": ["Our DFT code projects the states on free atoms' orbitals, made orthogonal by Löwdin's method, and our own script averages over energy, so counts and shares are approximate.", "A shell's centre is the mean energy of the middle 80% of its filled states, over all its element's atoms, and its marks are the means around their 10% and 90% points. Its count includes its share of the bonds, so a formally empty shell has one too.", "Energies are from the Fermi level, and states are counted down to −12 eV. A shell may have gaps between its marks, so its centre is a mean and needn't be a level. Weight in a distant band can pull a mark far out, and the centre too.", "Densities of states are of both spins, and are converged to about 5%, except beside narrow peaks and in dips. Those at the Fermi level are averaged over about 0.1 eV, so beside a steep edge they take in its tail.", "The rest of the states lies in shells that aren't named, such as most elements' outer s, or in no orbital, as between the atoms. Most metals' empty p shells aren't projected on, so their neighbours' counts and shares take in part of that weight.", "The remaining notes are on the crystal's structure and ground state.", "r²SCAN puts the magnetic metals Cr, Fe and Co too low in energy beside many of their compounds, so one that has been made can seem unstable, most of all where that element is among its competing phases.", "r²SCAN can give a metal moments that are too large, or that the real one lacks, and can choose the wrong order."], "structure": {"cell": {"a": 5.694}, "sites": [["Fe", "6b", 0, 0.5, 0.5], ["Fe", "8c", 0.25, 0.25, 0.25], ["Co", "2a", 0, 0, 0]], "relaxed_in": "r²SCAN", "starting_structure": "a calculated one from the Materials Project"}, "values": {"filled_shells": {"Fe 3d": {"electrons_per_atom": 6.8, "centre_eV": -2.32, "lower_mark_eV": -4.4, "upper_mark_eV": -0.7}, "Co 3d": {"electrons_per_atom": 7.8, "centre_eV": -2.47, "lower_mark_eV": -4.4, "upper_mark_eV": -1.0}}, "states_at_the_fermi_level_per_eV_per_atom": 0.74, "mean_states_per_eV_per_atom_in_ranges_from_the_fermi_level": {"−1.5 to 0 eV": 1.46, "−0.3 to 0 eV": 0.78, "0 to 0.3 eV": 0.44, "0 to 1.5 eV": 0.46}, "shares_at_the_fermi_level_percent": {"Fe 3d": 83, "Co 3d": 7, "the rest": 10}, "states_at_the_fermi_level_per_eV_per_atom_of_its_element": {"Fe 3d": 0.71, "Co 3d": 0.42}}, "ground_state": {"method": "r²SCAN", "program": "our DFT code", "energy_above_hull_meV_per_atom": 8, "magnetic_order": "ferromagnetic"}, "notes_on_the_results": {"notes": ["Within 1.5 eV of the Fermi level the density of states, per eV and atom and averaged over about 0.1 eV, is highest (2.26) at the lower end of that range. Within 1.5 eV of the Fermi level it is lowest (0.26) at +0.35 eV."]}, "run_times": {"this_property": ["Our DFT code, r²SCAN single point with density of states (8 atoms, 9×9×9 k-mesh, 16×16×16 k-mesh for the density of states, spin-polarised): 11 s on 16 vCPUs (AMD EPYC)."]}}